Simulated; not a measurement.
{"formula": "PdS2", "space_group": "Pbca", "property": "relaxed structure and ground state", "method": {"name": "LDA", "program": "dft", "in_general": "The crystal is relaxed with density functional theory in a plane-wave PAW code, using LDA, the local density approximation, with spin. DFT starts from a learned potential's guess (PET-MAD or PET-OMat) where that lies near the starting structure, and from the starting structure too where the guess goes far. A few collinear magnetic orders are tried wherever a moment survives, and the relaxation keeps the starting symmetry unless such an order lowers it. All this is at 0 K, for perfectly ordered crystals, without zero-point energy, spin–orbit coupling, a Hubbard U or long-range dispersion forces.", "caveats": ["Its PAW files were made for PBE, and in tests two programs' LDA formation energies typically differed by 0.01 eV per atom, and by 0.02 in oxides."]}, "values": {"volume_Å3_per_atom": 17.6, "density_g_per_cm3": 5.36, "formation_energy_eV_per_atom": -0.367, "band_gap_eV": 0.0, "magnetic_order": "none"}, "structure": {"cell": {"a": 5.456, "b": 5.519, "c": 7.012}, "sites": [["Pd", "4a", 0, 0, 0], ["S", "8c", 0.1067, 0.1112, 0.4138]], "relaxed_in": "LDA", "starting_structure": "a measured one from the Crystallography Open Database", "before_relaxation": {"space_group": "Pbca", "cell": {"a": 5.46, "b": 5.541, "c": 7.531}, "sites": [["Pd", "4a", 0, 0, 0], ["S", "8c", 0.107, 0.112, 0.425]]}}, "measured": ["Measured at an unlisted temperature: a = 5.460 Å, b = 5.541 Å and c = 7.531 Å (Grønvold and Røst, Acta Crystallographica 10, 329, 1957; COD 2310589). The relaxed volume is 7.3% smaller. In the measured cell, the relaxed fractional coordinates put every atom within 0.09 Å of its measured place."], "notes_on_the_results": {"notes": ["Relaxed PdS₂: space group Pbca, 12 atoms in the primitive cell, 17.60 Å³ per atom, 5.36 g/cm³", "Neighbours: Pd has 6 S (2 at 2.30, 2 at 2.31 and 2 at 3.02 Å) [PdS₄ square, angles 87 to 93°; 4 more S at 3.42 to 3.48 Å]. S has 1 S at 2.08 Å and 3 Pd (1 at 2.30, 1 at 2.31 and 1 at 3.02 Å). The shortest Pd–Pd distance is 3.88 Å.", "The strongest bonds, judged by their lengths, form layers, and the shortest contact between those is Pd–S at 3.02 Å. The longer bonds between the layers would make it count as three-dimensional if all were about 0.1 Å shorter, so calling it layered says little about how firmly the layers hold.", "Formation energy: −0.367 eV per atom, from fcc Pd (space group Fm-3m) and orthorhombic S₈ (space group Fddd).", "Magnetism: no moments. No lower state came from starting with parallel spins.", "Band gap (LDA): none, as the valence and conduction bands overlap, by at least 0.53 eV. The density of states at the Fermi level, averaged over about 0.1 eV, is 0.18 per eV per atom."]}, "run_times": {"this_calculation": ["LDA single point, 4 runs (12 atoms): from 6 s (36 k-points, spin-polarised) to 15 s (150 k-points, spin-polarised, light settings) on 4 vCPUs, summing to 41 s.", "LDA relaxation (12 atoms, 90 k-points, 8 steps): 32 s on 4 vCPUs (AMD EPYC).", "LDA relaxation, 2 runs (12 atoms): 16 s (420 k-points, 6 steps) and 17 s (200 k-points, 10 steps) on 16 vCPUs (AMD EPYC).", "LDA single point with band energies, 2 runs (12 atoms, 200 k-points): 10 s (bands at 205 k-points) and 13 s (bands at 602 k-points) on 16 vCPUs (AMD EPYC).", "LDA single point with band energies (12 atoms, 200 k-points, bands at 14 k-points): 8 s on 4 vCPUs (AMD EPYC).", "Together these used 20 vCPU-minutes."]}}